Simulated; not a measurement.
{"formula": "La5ZnIn4", "space_group": "P4/mmm", "property": "magnetic moments under pressure", "method": {"name": "r²SCAN, from cells of slightly less and more volume with the shape and atoms relaxed, at 0 K", "program": "dft", "known_error": "In our tests of r²SCAN on three strongly magnetic metals, the net moment's fall with pressure was within 12% of the measured one in two of them, but three times too small in YFe₂, and in 29 crystals whose d ln m/d ln V was 1 or more, another meta-GGA found no magnetic order in half, and typically differed by a factor of two in the rest."}, "caution": "The crystal's structure or ground state is in some doubt; see the notes after the results.", "structure": {"cell": {"a": 3.831, "c": 20.495}, "sites": [["La", "1a", 0, 0, 0], ["La", "2g", 0, 0, 0.2069], ["La", "2g", 0, 0, 0.4129], ["Zn", "1d", 0.5, 0.5, 0.5], ["In", "2h", 0.5, 0.5, 0.1038], ["In", "2h", 0.5, 0.5, 0.3113]], "relaxed_in": "r²SCAN", "starting_structure": "a calculated one from the Alexandria database"}, "values": {"log_moment_slope_with_log_volume": null, "hydrostatic_bulk_modulus_GPa": 49.6}, "ground_state": {"method": "r²SCAN", "program": "dft", "energy_above_hull_meV_per_atom": 18, "magnetic_order": "ferrimagnetic", "kind_of_order_is_decided_in_this_method": false}, "notes_on_the_results": {"notes": ["With 2% less and more volume (steps of 0.02 in ln V), and the shape and atoms relaxed, in the same magnetic order, the pressure changes by +1.03 and −0.96 GPa, which is a bulk modulus of 49.6 GPa. Each 1% of volume changes a by 0.36% and c by 0.29%.", "The moments are too weak for a slope, at 0.036 μB per atom. From the squeezed cell to the stretched one, the integral of the spin density's size is 0.000, 0.036 and 0.050 μB per atom.", "The remaining notes are on the crystal's structure and ground state.", "The magnetic order is undecided, since the lowest states are too close to rank with confidence. DFT often gives a metal weak moments that the real one lacks, so this one's may not be real."]}, "run_times": {"this_property": ["r²SCAN relaxation in a fixed cell, 6 runs (10 atoms, 324 k-points, spin-polarised): from 34 s to 81 s (both of those: 2 steps) on 16 vCPUs (AMD EPYC), summing to 5.6 min."]}}